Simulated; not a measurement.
{"material": "amorphous SiO₂/largely crystalline HfO₂ with an oxide layer of Zr, at 3.6×10¹⁴ cations/cm²", "family": "thinner and thicker dipole layers between amorphous silica and largely crystalline hafnia", "design": {"dopant": "Zr", "codopant": null, "share": 50, "cations": 4}, "added_cations_1e14_per_cm2": {"Zr": 3.63}, "method": "Learned potentials made this structure. NEP89 quenched the two films, and PET-MAD relaxed them, and then, with every mass set to 25 u, melted the middle of the stack at 5000 K, held it at 3200 K for 4.5 ps, cooled it to 1400 K in 9 ps and then to 100 K, and relaxed it. r²SCAN at 500 eV (PAW, Γ point, dipole correction) then relaxed it for up to 12 steps, towards 0.12 eV/Å. Atoms tagged 0 stayed where the potentials put them, and those tagged 2 moved as one body. The undoped stacks' and crystalline oxides' values were calculated beforehand in the DFT code, with the same PAW files. A threshold shift is the vacuum step of a blank, which is the same stack with a layer of HfO₂, less this stack's. The blank's layer has as many cations as this one. What HSE06 adds to the blank is taken from a blank with eight. No cell was tested for whether bonds still join the silica to the hafnia.", "check_against_measurements": "At this dose the method failed its check. With La, Al and Y, mean shifts from the blank were 0.165 V off, where predicting no shift gives 0.166, though the three came out in the measured order. From the stack with no layer, which wasn't the check's zero, they were 0.05 V off. The measured values were interpolated or scaled from other doses, and the other elements and quantities are unchecked at this one. No measured shift was compared for Zr.", "limits": "There is no silicon channel, gate metal or fixed charge, and the layer was put at the interface by hand. The potentials have no explicit long-range electrostatics. PET-MAD's energies favour large dipoles more than r²SCAN's do, so it probably exaggerates differences between layers. The slab's free faces can set its gap. The melt's height is fixed by an assumed volume for each oxide, which the added thickness mostly repeats.", "note": "This is one small glass. Its step scatters from glass to glass by 0.6 to 1.2 V, depending on the layer, so only the mean of many is a prediction. A state's shares are as the DFT code divides it among the atoms, and another division would give other shares.", "zero_of_the_shifts": "The blank only adds HfO₂ to HfO₂, which should shift nothing, yet its vacuum step lies 0.21 ± 0.05 V from that of the stack with no layer, for an unknown cause. So the zero of these shifts is unsure by about that much, and those from the blank were mostly more negative than the measured ones. This layer's mean shift is negative from the blank and positive from the stack with no layer, so the calculation doesn't show which way it moves a threshold.", "threshold_shift_of_all_cells_V": {"mean": -0.005, "standard_error": 0.066, "cells": 126, "mean_from_the_stack_with_no_layer": 0.207}, "r2SCAN": {"vacuum_step_hafnia_less_silica_eV": -0.918, "slab_gap_eV": 3.901, "highest_filled_state_shares": {"O": 0.96, "Si": 0.0, "Hf": 0.04, "Zr": 0.0}, "lowest_empty_state_shares": {"O": 0.45, "Si": 0.01, "Hf": 0.34, "Zr": 0.2}, "threshold_shift_V": -0.529, "largest_force_left_eV_per_angstrom": 0.098, "dopants": {"Zr": {"effective_coordination_number": 4.34, "oxygen_bond_angstrom": 2.023, "share_of_its_oxygens_on_Si": 0.27, "share_of_its_oxygens_on_Hf": 0.6}}, "Si_O_Si_bridges": 44, "oxygens_on_one_Si": 8, "O_O_bonds": 0}, "structure_from_the_learned_potentials": {"cell_angstrom": [10.5, 10.5, 28.0], "elements": "O Si O O O O Si O O O Si O O Si O O Si Si Si O O Si O O O Si Si O Si O O O Si O O Si Si O O Si O Si O Si O O O O Si Si O O Si O O Si O O Si O O O O O O O Si O O O Si O O O Hf O O O O O Hf O O Hf O O Hf O O O Hf O O O Hf O O O Hf O Hf O O O O O O O O O O O Hf O O Hf Hf Hf O O Hf O O Hf Hf Hf Hf Hf Hf Hf O O O Hf Hf Hf O O O O O O Hf O Zr O Zr O O O Zr O O O Zr O", "tags": "010010001011001101110100101100110100100110001000000100100001011101101111112212221112112212212112212111222112122222112122222121222111111121111212111111111111", "positions_angstrom": [[7.891, 5.193, 6.511], [9.349, 1.746, 10.575], [6.822, 0.282, 8.24], [1.609, 0.13, 8.191], [1.73, 2.164, 10.375], [0.536, 1.276, 6.069], [8.693, 3.921, 7.175], [8.406, 7.182, 8.212], [4.019, 8.021, 12.188], [0.491, 7.145, 8.104], [8.874, 4.652, 10.288], [7.826, 1.739, 10.049], [2.058, 3.404, 5.561], [9.74, 7.282, 9.151], [9.704, 6.07, 10.283], [7.096, 9.14, 10.218], [4.563, 2.6, 8.449], [3.946, 8.136, 13.802], [2.72, 3.488, 10.616], [7.368, 4.909, 10.807], [5.439, 8.671, 7.944], [9.865, 9.306, 11.495], [3.94, 5.146, 5.422], [1.858, 6.798, 5.831], [2.614, 5.005, 9.928], [4.308, 0.776, 6.121], [6.053, 5.784, 11.206], [0.594, 8.669, 12.32], [6.03, 9.64, 9.094], [7.02, 7.79, 6.038], [6.237, 9.712, 12.784], [2.837, 10.203, 11.713], [7.302, 1.797, 8.507], [9.874, 8.688, 9.979], [4.41, 7.724, 5.676], [0.564, 7.515, 6.508], [7.037, 8.726, 11.799], [9.622, 7.086, 5.88], [4.414, 2.258, 5.372], [3.127, 0.43, 13.159], [9.724, 0.474, 11.558], [1.221, 1.483, 8.993], [6.127, 2.892, 8.547], [3.434, 6.524, 6.158], [5.321, 5.013, 12.429], [3.928, 3.719, 7.495], [5.436, 10.142, 5.763], [4.317, 1.161, 7.712], [8.194, 6.815, 6.632], [3.628, 3.622, 5.906], [8.135, 2.38, 7.223], [8.925, 8.992, 17.521], [0.884, 2.815, 6.49], [3.536, 6.479, 7.768], [10.131, 1.374, 9.212], [1.424, 10.497, 6.569], [8.848, 4.271, 8.736], [2.868, 0.084, 5.833], [5.616, 8.594, 6.327], [9.544, 3.331, 11.079], [0.703, 9.109, 6.25], [6.601, 7.176, 11.822], [2.529, 3.659, 12.213], [4.706, 9.812, 10.06], [10.112, 3.799, 6.402], [4.062, 2.822, 9.968], [3.504, 6.309, 9.395], [1.507, 2.741, 8.006], [5.029, 6.05, 9.967], [8.582, 8.728, 12.336], [3.606, 8.967, 10.92], [2.978, 7.788, 9.954], [10.189, 9.386, 14.876], [6.871, 3.185, 18.495], [10.124, 0.6, 21.099], [8.376, 9.984, 20.812], [10.456, 3.426, 18.297], [6.624, 9.662, 22.623], [8.375, 7.26, 20.62], [8.372, 2.011, 20.612], [5.18, 5.3, 14.34], [7.279, 1.716, 14.022], [10.067, 6.802, 15.531], [4.873, 8.514, 22.201], [10.121, 0.921, 18.982], [4.361, 8.842, 17.478], [1.373, 8.516, 22.204], [1.372, 4.738, 20.814], [4.362, 1.456, 13.31], [4.873, 9.985, 20.809], [8.373, 3.262, 22.198], [6.882, 9.485, 15.566], [8.374, 4.735, 20.812], [2.564, 7.555, 14.422], [10.153, 5.279, 17.104], [3.125, 1.969, 22.568], [3.128, 7.22, 22.577], [2.932, 3.277, 18.32], [6.624, 5.849, 21.103], [4.993, 6.069, 16.782], [8.236, 7.483, 18.633], [3.234, 0.869, 18.955], [4.871, 4.737, 20.813], [6.62, 7.221, 22.571], [6.622, 1.97, 22.566], [4.959, 3.649, 17.007], [0.765, 5.581, 13.352], [4.87, 7.262, 20.617], [9.915, 6.203, 18.81], [4.871, 2.011, 20.612], [10.12, 1.968, 22.571], [1.373, 9.986, 20.811], [3.123, 0.6, 21.097], [1.37, 7.264, 20.622], [3.236, 6.024, 18.778], [8.777, 2.309, 18.367], [8.375, 8.514, 22.203], [6.646, 4.794, 17.261], [3.122, 9.662, 22.624], [1.37, 2.013, 20.614], [4.872, 3.262, 22.198], [10.125, 9.66, 22.627], [10.121, 7.218, 22.58], [3.262, 4.813, 17.124], [10.123, 5.852, 21.106], [1.478, 1.869, 18.524], [1.372, 3.264, 22.2], [6.625, 0.598, 21.096], [3.122, 5.852, 21.105], [6.003, 9.885, 17.384], [1.385, 4.777, 16.286], [6.832, 4.445, 15.075], [10.29, 2.877, 14.418], [8.351, 2.967, 15.014], [4.841, 7.254, 18.494], [4.898, 2.102, 18.36], [6.622, 4.41, 22.626], [8.904, 1.538, 16.354], [6.606, 5.974, 18.96], [7.899, 6.627, 16.814], [5.245, 1.024, 16.469], [10.123, 4.409, 22.628], [5.814, 0.46, 14.311], [3.121, 4.41, 22.628], [1.639, 3.999, 13.935], [5.158, 7.271, 14.382], [0.702, 7.492, 13.932], [1.344, 1.111, 16.665], [6.422, 0.712, 18.87], [6.53, 8.494, 18.786], [0.252, 0.852, 15.173], [1.764, 1.008, 13.813], [3.431, 4.532, 14.858], [3.852, 9.74, 14.173], [8.628, 8.373, 15.752], [8.581, 4.047, 16.804]]}, "structure_after_r2SCAN": {"cell_angstrom": [10.5, 10.5, 28.0], "elements": "O Si O O O O Si O O O Si O O Si O O Si Si Si O O Si O O O Si Si O Si O O O Si O O Si Si O O Si O Si O Si O O O O Si Si O O Si O O Si O O Si O O O O O O O Si O O O Si O O O Hf O O O O O Hf O O Hf O O Hf O O O Hf O O O Hf O O O Hf O Hf O O O O O O O O O O O Hf O O Hf Hf Hf O O Hf O O Hf Hf Hf Hf Hf Hf Hf O O O Hf Hf Hf O O O O O O Hf O Zr O Zr O O O Zr O O O Zr O", "tags": "010010001011001101110100101100110100100110001000000100100001011101101111112212221112112212212112212111222112122222112122222121222111111121111212111111111111", "positions_angstrom": [[7.891, 5.193, 6.511], [9.346, 1.75, 10.574], [6.822, 0.282, 8.24], [1.609, 0.13, 8.191], [1.742, 2.17, 10.362], [0.536, 1.276, 6.069], [8.693, 3.921, 7.175], [8.406, 7.182, 8.212], [4.008, 8.026, 12.1], [0.491, 7.145, 8.104], [8.877, 4.654, 10.282], [7.827, 1.742, 10.046], [2.058, 3.404, 5.561], [9.74, 7.282, 9.151], [9.702, 6.076, 10.284], [7.122, 9.096, 10.155], [4.563, 2.6, 8.449], [3.992, 8.183, 13.711], [2.745, 3.49, 10.583], [7.367, 4.881, 10.788], [5.439, 8.671, 7.944], [9.876, 9.308, 11.459], [3.94, 5.146, 5.422], [1.858, 6.798, 5.831], [2.64, 5.004, 9.896], [4.308, 0.776, 6.121], [6.059, 5.784, 11.141], [0.639, 8.658, 12.205], [6.03, 9.64, 9.094], [7.02, 7.79, 6.038], [6.208, 9.716, 12.616], [2.79, 10.203, 11.573], [7.302, 1.797, 8.507], [9.851, 8.707, 9.939], [4.41, 7.724, 5.676], [0.564, 7.515, 6.508], [7.056, 8.7, 11.732], [9.622, 7.086, 5.88], [4.414, 2.258, 5.372], [3.121, 0.462, 12.988], [9.722, 0.473, 11.555], [1.221, 1.483, 8.993], [6.127, 2.892, 8.547], [3.434, 6.524, 6.158], [5.256, 5.044, 12.321], [3.928, 3.719, 7.495], [5.436, 10.142, 5.763], [4.317, 1.161, 7.712], [8.194, 6.815, 6.632], [3.628, 3.622, 5.906], [8.135, 2.38, 7.223], [8.871, 9.0, 17.202], [0.884, 2.815, 6.49], [3.536, 6.479, 7.768], [10.132, 1.375, 9.213], [1.424, 10.497, 6.569], [8.848, 4.271, 8.736], [2.868, 0.084, 5.833], [5.616, 8.594, 6.327], [9.544, 3.334, 11.072], [0.703, 9.109, 6.25], [6.66, 7.145, 11.775], [2.602, 3.663, 12.162], [4.713, 9.826, 10.035], [10.112, 3.799, 6.402], [4.077, 2.804, 9.962], [3.516, 6.31, 9.375], [1.507, 2.741, 8.006], [5.062, 6.086, 9.893], [8.594, 8.728, 12.312], [3.588, 8.966, 10.841], [2.963, 7.788, 9.889], [10.254, 9.348, 14.676], [6.941, 3.145, 18.229], [10.184, 0.536, 20.788], [8.437, 9.92, 20.502], [10.506, 3.363, 18.015], [6.685, 9.598, 22.313], [8.435, 7.196, 20.31], [8.432, 1.947, 20.302], [5.205, 5.378, 14.234], [7.311, 1.728, 13.742], [10.134, 6.772, 15.343], [4.933, 8.45, 21.891], [10.173, 0.857, 18.671], [4.476, 8.802, 17.128], [1.433, 8.452, 21.894], [1.433, 4.674, 20.504], [4.37, 1.47, 13.081], [4.933, 9.921, 20.499], [8.433, 3.198, 21.888], [6.947, 9.513, 15.26], [8.434, 4.671, 20.502], [2.662, 7.521, 14.371], [10.208, 5.215, 16.848], [3.185, 1.905, 22.258], [3.188, 7.156, 22.266], [2.979, 3.21, 18.046], [6.684, 5.785, 20.793], [5.05, 6.016, 16.492], [8.279, 7.46, 18.324], [3.289, 0.803, 18.646], [4.931, 4.673, 20.503], [6.68, 7.157, 22.261], [6.683, 1.906, 22.256], [5.02, 3.604, 16.772], [0.824, 5.578, 13.193], [4.93, 7.198, 20.306], [9.952, 6.164, 18.516], [4.931, 1.947, 20.302], [10.18, 1.904, 22.261], [1.433, 9.922, 20.501], [3.183, 0.536, 20.787], [1.43, 7.2, 20.312], [3.297, 5.991, 18.49], [8.823, 2.246, 18.089], [8.435, 8.45, 21.892], [6.708, 4.742, 17.004], [3.182, 9.598, 22.314], [1.43, 1.949, 20.304], [4.932, 3.198, 21.888], [10.185, 9.596, 22.317], [10.181, 7.154, 22.27], [3.314, 4.75, 16.877], [10.183, 5.788, 20.796], [1.529, 1.799, 18.229], [1.432, 3.2, 21.89], [6.685, 0.534, 20.786], [3.182, 5.788, 20.795], [6.132, 9.839, 17.099], [1.432, 4.696, 16.03], [6.863, 4.441, 14.826], [10.304, 2.88, 14.187], [8.376, 2.973, 14.734], [4.896, 7.23, 18.187], [4.947, 2.041, 18.086], [6.683, 4.346, 22.316], [8.912, 1.518, 16.063], [6.664, 5.948, 18.661], [7.901, 6.626, 16.508], [5.318, 0.989, 16.206], [10.183, 4.345, 22.318], [5.828, 0.519, 14.104], [3.181, 4.346, 22.318], [1.658, 3.987, 13.837], [5.259, 7.366, 14.235], [0.81, 7.465, 13.804], [1.394, 1.087, 16.364], [6.515, 0.678, 18.576], [6.571, 8.46, 18.533], [0.236, 0.825, 14.931], [1.763, 1.072, 13.599], [3.496, 4.517, 14.692], [3.827, 9.788, 14.028], [8.636, 8.335, 15.43], [8.629, 4.028, 16.533]]}, "run_times": ["melt and quench of 2 cells with the learned potential PET-MAD, 64 runs (156 atoms): 1,876 to 5,556 s each on 4 vCPUs (AMD EPYC, Intel Xeon).", "r²SCAN relaxation, 128 runs (156 atoms): 100 to 693 s each on 16 vCPUs (AMD EPYC, Intel Xeon).", "HSE06 single point, 4 runs (156 atoms): 367 to 879 s each on 16 vCPUs (AMD EPYC, Intel Xeon)."]}